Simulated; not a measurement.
{"formula": "WNi2Si3", "space_group": "Pmc2_1", "property": "plasma frequency and Fermi velocity", "method": {"name": "r²SCAN", "program": "The DFT code and BoltzTraP2 26.3.1", "known_error": "In our tests on 28 metals, its plasma frequencies missed the measured ones by 13% in the median and were mostly too high, most of all in the magnets Fe and FeSn, at 1.7 and 2.6 times the measured."}, "notes": ["BoltzTraP2 interpolated the bands from 234 irreducible k-points. The sums over the Fermi surface are at 300 K, without spin–orbit coupling. The plasma frequency is Drude's, unscreened. All electrons are taken to have one mean free path λ, which isn't calculated. Correlations that make electrons heavier are left out."], "structure": {"cell": {"a": 3.433, "b": 8.637, "c": 5.182}, "sites": [["W", "2a", 0, 0.1036, 0], ["Ni", "2a", 0, 0.2269, 0.4959], ["Ni", "2b", 0.5, 0.4614, 0.5212], ["Si", "2a", 0, 0.3908, 0.839], ["Si", "2b", 0.5, 0.0887, 0.6502], ["Si", "2b", 0.5, 0.2864, 0.1929]], "relaxed_in": "r²SCAN", "starting_structure": "a calculated one from the Alexandria database"}, "values": {"plasma_frequency_eV": 3.64, "rms_fermi_velocity_1e5_m_per_s": 5.63, "resistivity_times_mean_free_path_1e-16_ohm_m2": 22.1, "lowest_plasma_frequency_eV": 1.58, "highest_plasma_frequency_eV": 4.55, "resistivity_times_mean_free_path_along_best_axis_1e-16_ohm_m2": 15.2, "resistivity_times_mean_free_path_along_worst_axis_1e-16_ohm_m2": 99.7}, "ground_state": {"method": "r²SCAN", "program": "dft", "energy_above_hull_meV_per_atom": 47, "magnetic_order": "none"}, "notes_on_the_results": {"notes": ["The plasma frequency is 4.55 eV along a, 4.07 along c and 1.58 along b, with a root mean square of 3.64. On their own k-mesh, these sums have 0.20 states per eV and atom at the Fermi level.", "The resistivity times λ is 15.2 × 10⁻¹⁶ Ω m² along a, 16.7 along c and 99.7 along b, with a harmonic mean of 22.1."]}, "run_times": {"this_property": ["r²SCAN single point with band energies, 3 runs (12 atoms, 288 k-points): from 13 s (bands at 100 k-points) to 25 s (bands at 320 k-points) on 16 vCPUs (AMD EPYC), summing to 53 s.", "BoltzTraP2, band interpolation and Boltzmann transport, 2 runs (12 atoms, 6 bands): 6 s (100 irreducible k-points) and 6 s (234 irreducible k-points) on 4 vCPUs (AMD EPYC).", "Together these used 15 vCPU-minutes."]}}